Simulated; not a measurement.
{"material": "amorphous SiO₂/largely crystalline HfO₂ with an oxide layer of 50% Ce and 50% Cs, at 3.6×10¹⁴ cations/cm²", "family": "thinner and thicker dipole layers between amorphous silica and largely crystalline hafnia", "design": {"dopant": "Ce", "codopant": "Cs", "share": 50, "cations": 4}, "added_cations_1e14_per_cm2": {"Ce": 1.81, "Cs": 1.81}, "method": "Learned potentials made this structure. NEP89 quenched the two films, and PET-MAD relaxed them, and then, with every mass set to 25 u, melted the middle of the stack at 5000 K, held it at 3200 K for 4.5 ps, cooled it to 1400 K in 9 ps and then to 100 K, and relaxed it. r²SCAN at 500 eV (PAW, Γ point, dipole correction) then relaxed it for up to 12 steps, towards 0.12 eV/Å. Atoms tagged 0 stayed where the potentials put them, and those tagged 2 moved as one body. The undoped stacks' and crystalline oxides' values were calculated beforehand in the DFT code, with the same PAW files. A threshold shift is the vacuum step of a blank, which is the same stack with a layer of HfO₂, less this stack's. The blank's layer has as many cations as this one. What HSE06 adds to the blank is taken from a blank with eight. No cell was tested for whether bonds still join the silica to the hafnia.", "check_against_measurements": "At this dose the method failed its check. With La, Al and Y, mean shifts from the blank were 0.165 V off, where predicting no shift gives 0.166, though the three came out in the measured order. From the stack with no layer, which wasn't the check's zero, they were 0.05 V off. The measured values were interpolated or scaled from other doses, and the other elements and quantities are unchecked at this one. No measured shift was compared for Ce. No measured shift was compared for Cs.", "limits": "There is no silicon channel, gate metal or fixed charge, and the layer was put at the interface by hand. The potentials have no explicit long-range electrostatics. PET-MAD's energies favour large dipoles more than r²SCAN's do, so it probably exaggerates differences between layers. The slab's free faces can set its gap. The melt's height is fixed by an assumed volume for each oxide, which the added thickness mostly repeats.", "note": "This is one small glass. Its step scatters from glass to glass by 0.6 to 1.2 V, depending on the layer, so only the mean of many is a prediction. A state's shares are as the DFT code divides it among the atoms, and another division would give other shares.", "zero_of_the_shifts": "The blank only adds HfO₂ to HfO₂, which should shift nothing, yet its vacuum step lies 0.21 ± 0.05 V from that of the stack with no layer, for an unknown cause. So the zero of these shifts is unsure by about that much, and those from the blank were mostly more negative than the measured ones.", "threshold_shift_of_all_cells_V": {"mean": -0.886, "standard_error": 0.075, "cells": 119, "mean_from_the_stack_with_no_layer": -0.658}, "r2SCAN": {"vacuum_step_hafnia_less_silica_eV": -1.437, "slab_gap_eV": 0.787, "highest_filled_state_shares": {"O": 0.89, "Si": 0.05, "Hf": 0.0, "Cs": 0.02, "Ce": 0.04}, "lowest_empty_state_shares": {"O": 0.05, "Si": 0.0, "Hf": 0.0, "Cs": 0.0, "Ce": 0.95}, "threshold_shift_V": 0.023, "largest_force_left_eV_per_angstrom": 0.687, "dopants": {"Ce": {"effective_coordination_number": 3.06, "oxygen_bond_angstrom": 2.081, "share_of_its_oxygens_on_Si": 0.38, "share_of_its_oxygens_on_Hf": 0.5}, "Cs": {"effective_coordination_number": 7.01, "oxygen_bond_angstrom": 3.147, "share_of_its_oxygens_on_Si": 0.69, "share_of_its_oxygens_on_Hf": 0.38}}, "Si_O_Si_bridges": 44, "oxygens_on_one_Si": 8, "O_O_bonds": 0}, "structure_from_the_learned_potentials": {"cell_angstrom": [10.5, 10.5, 28.0], "elements": "O O O O O Si Si Si Si O Si Si O O O O O O O O Si Si O O Si Si O O O O Si O O Si Si O O Si O O Si Si Si Si O Si O O O O O O Si Si O O O Si O O O O O Si O O O O O Si O O Hf O Hf Hf Hf Hf O O O O O O O O O O O Hf O O O O O O O O O O O O O O Hf Hf Hf O O O O O Hf Hf Hf O O O O O Hf Hf Hf Hf Hf Hf O Hf O Hf Hf O O O O O Hf Hf O O Hf O O O Cs O O Cs Ce Ce O O O", "tags": "011010011110010011100101011000111100001111111011100001110000000000111001221111211121211221222121121212211212212121211212122122221122111121222112111111111", "positions_angstrom": [[1.5, 6.109, 8.674], [9.164, 0.581, 9.898], [0.342, 5.862, 14.453], [9.453, 1.032, 5.347], [1.41, 7.454, 12.328], [4.208, 8.184, 6.352], [9.647, 2.476, 6.142], [9.627, 5.748, 13.395], [0.002, 7.957, 11.778], [5.643, 7.92, 11.416], [7.087, 4.074, 9.611], [3.072, 6.487, 8.541], [7.533, 4.379, 8.043], [9.276, 7.217, 12.72], [8.498, 3.562, 5.729], [2.8, 2.696, 7.666], [1.952, 1.201, 9.802], [0.855, 3.392, 10.48], [3.128, 4.198, 14.255], [9.347, 2.106, 7.705], [7.524, 4.675, 6.457], [9.952, 4.2, 10.646], [7.769, 8.031, 7.786], [3.782, 2.549, 10.706], [6.704, 9.218, 7.816], [0.034, 6.646, 8.98], [8.324, 5.114, 14.173], [3.265, 4.152, 5.582], [8.193, 6.123, 6.072], [9.105, 8.671, 5.546], [2.046, 2.294, 11.01], [10.107, 0.271, 15.024], [10.227, 9.551, 11.904], [5.008, 1.611, 10.116], [9.963, 10.041, 5.858], [0.976, 9.902, 5.339], [5.645, 8.907, 6.631], [2.952, 1.328, 8.531], [5.457, 0.355, 11.119], [1.894, 1.974, 12.512], [8.401, 4.034, 15.432], [5.1, 6.385, 10.967], [9.001, 0.01, 11.421], [8.821, 0.969, 14.283], [9.788, 5.321, 9.484], [2.338, 2.895, 6.11], [7.661, 9.557, 11.413], [3.818, 6.622, 9.977], [6.266, 5.372, 10.26], [3.351, 7.867, 7.705], [0.69, 3.065, 5.977], [9.98, 10.101, 7.481], [4.397, 5.188, 6.22], [6.16, 9.355, 10.813], [5.988, 9.102, 9.244], [8.491, 2.546, 14.767], [5.934, 4.643, 6.017], [2.359, 10.478, 5.954], [3.961, 5.355, 7.788], [3.424, 9.337, 5.532], [2.252, 0.192, 7.586], [2.692, 1.472, 5.36], [4.458, 0.77, 8.794], [8.807, 7.499, 6.679], [10.143, 7.243, 7.542], [4.354, 6.725, 5.605], [10.345, 7.707, 10.176], [8.408, 3.627, 10.515], [6.183, 2.689, 9.762], [9.003, 0.622, 8.262], [7.481, 0.161, 7.832], [4.534, 5.705, 12.294], [4.012, 4.996, 22.232], [5.162, 3.245, 22.657], [8.113, 8.313, 18.49], [5.483, 3.164, 17.389], [0.498, 6.678, 16.412], [0.268, 10.474, 16.973], [10.411, 3.255, 22.661], [1.533, 10.322, 18.894], [4.012, 6.89, 18.276], [1.614, 3.195, 19.05], [2.719, 3.253, 22.608], [9.373, 3.43, 18.847], [5.482, 4.996, 20.843], [6.908, 8.74, 16.939], [4.096, 8.897, 16.722], [5.481, 8.498, 20.84], [10.408, 10.254, 22.656], [5.499, 10.264, 17.456], [7.966, 10.252, 22.606], [8.008, 8.502, 20.649], [5.482, 1.499, 20.838], [8.924, 1.116, 12.619], [2.717, 10.25, 22.603], [9.347, 7.716, 15.671], [2.628, 6.817, 15.416], [2.761, 1.505, 20.648], [9.287, 9.997, 18.26], [2.759, 8.503, 20.644], [1.19, 8.564, 16.95], [5.159, 10.248, 22.653], [5.156, 6.746, 22.656], [1.511, 4.964, 17.142], [4.418, 6.896, 16.221], [1.347, 10.254, 21.13], [2.954, 1.478, 18.546], [8.01, 5.0, 20.651], [10.407, 6.751, 22.657], [1.59, 1.579, 16.977], [7.965, 6.755, 22.606], [6.856, 10.226, 19.042], [6.6, 3.249, 21.131], [8.185, 1.455, 18.534], [1.35, 3.255, 21.132], [4.086, 10.234, 18.882], [6.962, 6.643, 18.997], [8.011, 1.504, 20.65], [6.814, 3.307, 18.96], [7.969, 3.252, 22.608], [3.002, 5.106, 18.526], [4.009, 8.498, 22.229], [9.26, 8.501, 22.234], [8.185, 5.028, 18.475], [6.596, 6.748, 21.132], [9.263, 5.001, 22.235], [2.715, 6.753, 22.599], [4.015, 1.498, 22.232], [5.867, 7.168, 14.89], [0.379, 3.231, 17.482], [6.598, 10.25, 21.131], [0.231, 8.503, 20.844], [4.077, 3.263, 18.816], [7.189, 4.269, 16.521], [9.59, 1.68, 17.136], [4.482, 4.88, 16.876], [9.263, 1.504, 22.235], [2.739, 8.545, 18.475], [0.233, 1.507, 20.845], [2.76, 4.998, 20.646], [1.345, 6.752, 21.128], [6.786, 1.447, 17.126], [4.346, 1.481, 16.971], [0.231, 5.002, 20.842], [5.637, 3.096, 13.209], [9.381, 6.673, 18.054], [7.554, 10.468, 14.519], [2.506, 10.115, 13.82], [2.502, 5.65, 13.335], [7.622, 8.28, 14.745], [10.115, 4.82, 12.162], [9.634, 4.514, 16.383], [1.658, 6.798, 19.024]]}, "structure_after_r2SCAN": {"cell_angstrom": [10.5, 10.5, 28.0], "elements": "O O O O O Si Si Si Si O Si Si O O O O O O O O Si Si O O Si Si O O O O Si O O Si Si O O Si O O Si Si Si Si O Si O O O O O O Si Si O O O Si O O O O O Si O O O O O Si O O Hf O Hf Hf Hf Hf O O O O O O O O O O O Hf O O O O O O O O O O O O O O Hf Hf Hf O O O O O Hf Hf Hf O O O O O Hf Hf Hf Hf Hf Hf O Hf O Hf Hf O O O O O Hf Hf O O Hf O O O Cs O O Cs Ce Ce O O O", "tags": "011010011110010011100101011000111100001111111011100001110000000000111001221111211121211221222121121212211212212121211212122122221122111121222112111111111", "positions_angstrom": [[1.5, 6.109, 8.674], [9.142, 0.61, 9.861], [0.148, 6.3, 14.48], [9.453, 1.032, 5.347], [1.385, 7.594, 12.243], [4.208, 8.184, 6.352], [9.647, 2.476, 6.142], [9.613, 5.969, 13.288], [0.014, 8.117, 11.67], [5.607, 7.923, 11.417], [7.109, 4.097, 9.624], [3.072, 6.487, 8.541], [7.533, 4.379, 8.043], [9.238, 7.385, 12.539], [8.498, 3.562, 5.729], [2.8, 2.696, 7.666], [1.936, 1.214, 9.792], [0.859, 3.434, 10.49], [2.812, 4.164, 14.294], [9.347, 2.106, 7.705], [7.524, 4.675, 6.457], [9.981, 4.282, 10.682], [7.769, 8.031, 7.786], [3.787, 2.589, 10.601], [6.704, 9.218, 7.816], [0.062, 6.721, 8.986], [8.225, 5.329, 13.876], [3.265, 4.152, 5.582], [8.193, 6.123, 6.072], [9.105, 8.671, 5.546], [2.069, 2.335, 10.968], [9.646, 0.212, 14.713], [10.198, 9.7, 11.874], [5.032, 1.632, 10.083], [9.963, 10.041, 5.858], [0.976, 9.902, 5.339], [5.645, 8.907, 6.631], [2.952, 1.328, 8.531], [5.44, 0.36, 11.098], [2.002, 2.004, 12.474], [8.142, 4.23, 15.079], [5.085, 6.356, 10.976], [8.928, 0.061, 11.351], [8.48, 1.144, 14.031], [9.793, 5.454, 9.58], [2.338, 2.895, 6.11], [7.634, 9.542, 11.396], [3.811, 6.616, 9.979], [6.262, 5.379, 10.25], [3.351, 7.867, 7.705], [0.69, 3.065, 5.977], [9.98, 10.101, 7.481], [4.397, 5.188, 6.22], [6.119, 9.348, 10.798], [5.976, 9.092, 9.234], [8.288, 2.736, 14.459], [5.934, 4.643, 6.017], [2.359, 10.478, 5.954], [3.961, 5.355, 7.788], [3.424, 9.337, 5.532], [2.252, 0.192, 7.586], [2.692, 1.472, 5.36], [4.458, 0.77, 8.794], [8.807, 7.499, 6.679], [10.143, 7.243, 7.542], [4.354, 6.725, 5.605], [10.386, 7.9, 10.067], [8.445, 3.701, 10.535], [6.234, 2.684, 9.757], [9.003, 0.622, 8.262], [7.481, 0.161, 7.832], [4.527, 5.658, 12.29], [3.743, 5.145, 21.76], [4.893, 3.394, 22.185], [7.869, 8.437, 17.925], [5.224, 3.335, 16.948], [0.129, 6.868, 16.566], [-0.018, 10.549, 16.62], [10.143, 3.403, 22.189], [1.271, 10.468, 18.447], [3.794, 7.109, 17.975], [1.341, 3.309, 18.588], [2.451, 3.401, 22.135], [9.119, 3.491, 18.438], [5.214, 5.145, 20.371], [6.453, 8.847, 16.501], [3.881, 9.102, 16.342], [5.212, 8.647, 20.368], [10.14, 10.402, 22.184], [5.246, 10.492, 17.038], [7.698, 10.401, 22.134], [7.74, 8.65, 20.177], [5.214, 1.648, 20.366], [8.725, 1.261, 12.412], [2.448, 10.398, 22.131], [8.916, 8.177, 16.095], [3.142, 7.018, 14.89], [2.492, 1.653, 20.176], [9.019, 10.198, 17.963], [2.49, 8.652, 20.172], [1.04, 8.708, 16.493], [4.89, 10.397, 22.181], [4.888, 6.895, 22.183], [1.296, 5.12, 16.729], [4.67, 7.173, 16.003], [1.078, 10.403, 20.658], [2.676, 1.651, 18.069], [7.741, 5.149, 20.179], [10.139, 6.9, 22.185], [1.31, 1.676, 16.513], [7.696, 6.904, 22.134], [6.596, 10.373, 18.569], [6.332, 3.397, 20.659], [7.962, 1.59, 18.099], [1.082, 3.404, 20.66], [3.834, 10.453, 18.46], [6.682, 6.788, 18.447], [7.743, 1.653, 20.178], [6.532, 3.47, 18.52], [7.7, 3.401, 22.136], [2.83, 5.297, 18.045], [3.741, 8.646, 21.757], [8.991, 8.65, 21.762], [7.909, 5.102, 18.086], [6.328, 6.897, 20.66], [8.994, 5.15, 21.763], [2.447, 6.902, 22.127], [3.746, 1.647, 21.76], [6.089, 7.259, 14.508], [0.137, 3.354, 17.033], [6.329, 10.398, 20.659], [-0.037, 8.652, 20.372], [3.799, 3.423, 18.352], [6.867, 4.438, 16.058], [9.354, 1.802, 16.696], [4.384, 5.155, 16.602], [8.995, 1.652, 21.763], [2.573, 8.755, 17.992], [-0.036, 1.656, 20.372], [2.492, 5.147, 20.174], [1.077, 6.901, 20.656], [6.551, 1.641, 16.692], [4.079, 1.667, 16.499], [-0.038, 5.151, 20.37], [5.09, 2.874, 13.276], [9.194, 6.676, 18.017], [7.116, 10.741, 14.223], [2.437, 10.008, 13.648], [2.465, 5.711, 13.319], [7.57, 8.598, 14.424], [10.232, 4.945, 12.188], [9.297, 4.7, 16.135], [1.353, 6.988, 18.436]]}, "run_times": ["melt and quench of 2 cells with the learned potential PET-MAD, 64 runs (153 atoms): 3,071 to 5,132 s each on 4 vCPUs (AMD EPYC, Intel Xeon).", "r²SCAN relaxation, 125 runs (153 atoms): 310 to 4,930 s each on 16 vCPUs (AMD EPYC, Intel Xeon).", "HSE06 single point, 4 runs (153 atoms): 398 to 984 s each on 16 vCPUs (AMD EPYC, Intel Xeon).", "r²SCAN relaxation, with no result as it passed its time limit: 21,604 s on 16 vCPUs (AMD EPYC)."]}